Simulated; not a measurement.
{"formula": "Al2GeO5", "space_group": "P-1", "property": "electronic permittivity and Born charges", "method": {"name": "HSE06 perturbation theory, with the ions held, on the structure from r²SCAN", "program": "dft", "known_error": "In our tests of HSE06 on 19 crystals without moments, the electronic permittivity was typically 2% from the measured one, and at worst 35% too low."}, "notes": ["Those differ slightly, which adds to the error of any difference between the runs, and can by itself fail a check.", "The indices and the reflectance, at normal incidence, hold well below the gap and above the vibrations, and the polarisability is by Clausius and Mossotti's relation. A single permittivity is a mean over directions, and the single index and the reflectance follow from the mean electronic permittivity. The principal indices are listed lowest first, and the birefringence is their spread.", "Tensors have x along a and y in the plane of a and b, and a Born tensor is that of the atom at its site's listed position, with a row for each direction of the field. An element's sites are numbered in the structure's order.", "The structure's stability wasn't tested in HSE06.", "The remaining notes are on the crystal's structure and ground state.", "The gap in r²SCAN is typically 20 to 30% too narrow, by our tests."], "caution": "Some of these results are doubtful; see the notes after them.", "values": {"electronic_permittivity": 3.1, "refractive_index": 1.76, "principal_refractive_indices": [1.755, 1.76, 1.766], "birefringence": 0.011, "reflectance_below_the_gap": 0.076, "electronic_polarisability_Å3_per_formula_unit": 7.61, "electronic_permittivity_tensor": [[3.1, 0, 0], [0, 3.08, 0.01], [0, 0.01, 3.11]], "born_charges_e": [{"site": "Al1", "mean": 3.05, "tensor": [[2.91, 0.06, 0.21], [-0.14, 3.0, 0.09], [-0.47, 0.08, 3.23]]}, {"site": "Al2", "mean": 3.11, "tensor": [[3.19, -0.01, -0.19], [-0.08, 3.13, 0], [-0.25, 0.02, 3.01]]}, {"site": "Al3", "mean": 3.04, "tensor": [[3.18, -0.09, -0.14], [0.02, 3.07, -0.11], [0.03, -0.11, 2.88]]}, {"site": "Al4", "mean": 3.17, "tensor": [[3.26, -0.04, -0.16], [0.15, 3.04, 0.09], [0.48, 0.06, 3.22]]}, {"site": "Ge1", "mean": 3.35, "tensor": [[3.3, 0.14, 0.03], [0.07, 3.38, -0.08], [0.02, 0.07, 3.37]]}, {"site": "Ge2", "mean": 3.36, "tensor": [[3.29, -0.12, 0.11], [-0.06, 3.33, 0.07], [0.11, -0.06, 3.46]]}, {"site": "O1", "mean": -1.84, "tensor": [[-2.03, 0.18, -0.44], [0.18, -1.56, -0.2], [-0.29, -0.18, -1.94]]}, {"site": "O2", "mean": -1.85, "tensor": [[-2.04, -0.4, -0.27], [-0.34, -1.49, -0.11], [-0.16, -0.16, -2.03]]}, {"site": "O3", "mean": -2.03, "tensor": [[-2.08, 0.24, -0.01], [0.33, -2.09, 0.14], [0.04, 0.05, -1.92]]}, {"site": "O4", "mean": -1.88, "tensor": [[-1.56, -0.22, 0.11], [-0.27, -2.25, -0.39], [0.08, -0.35, -1.85]]}, {"site": "O5", "mean": -1.91, "tensor": [[-1.82, 0.02, -0.01], [0.04, -2.55, -0.08], [-0.01, -0.06, -1.35]]}, {"site": "O6", "mean": -1.91, "tensor": [[-1.83, -0.01, 0], [-0.04, -2.12, 0.58], [0.01, 0.56, -1.77]]}, {"site": "O7", "mean": -2.03, "tensor": [[-2.1, -0.21, 0.1], [-0.28, -2.17, -0.06], [0.15, 0.02, -1.81]]}, {"site": "O8", "mean": -1.9, "tensor": [[-1.57, 0.25, -0.06], [0.27, -1.74, 0.41], [-0.14, 0.36, -2.38]]}, {"site": "O9", "mean": -1.87, "tensor": [[-2.06, 0.43, 0.26], [0.33, -1.43, -0.07], [0.12, -0.13, -2.12]]}, {"site": "O10", "mean": -1.86, "tensor": [[-2.06, -0.21, 0.45], [-0.2, -1.54, -0.27], [0.28, -0.18, -1.99]]}]}, "structure": {"cell": {"a": 5.641, "b": 7.262, "c": 8.03, "alpha": 73.91, "beta": 89.86, "gamma": 78.86}, "sites": [["Al", "2i", 0.0446, 0.3177, 0.2971], ["Al", "2i", 0.1409, 0.9025, 0.3898], ["Al", "2i", 0.3392, 0.1078, 0.0885], ["Al", "2i", 0.4484, 0.7083, 0.6974], ["Ge", "2i", 0.2059, 0.7015, 0.066], ["Ge", "2i", 0.309, 0.2944, 0.6679], ["O", "2i", 0.048, 0.2918, 0.0597], ["O", "2i", 0.0583, 0.2833, 0.5475], ["O", "2i", 0.1367, 0.8826, 0.631], ["O", "2i", 0.1639, 0.8989, 0.159], ["O", "2i", 0.2519, 0.5117, 0.7326], ["O", "2i", 0.258, 0.4882, 0.2438], ["O", "2i", 0.3215, 0.1185, 0.3183], ["O", "2i", 0.3732, 0.1029, 0.8625], ["O", "2i", 0.4425, 0.7256, 0.4607], ["O", "2i", 0.4465, 0.7171, 0.9284]], "relaxed_in": "r²SCAN", "starting_structure": "a guess, made by putting other elements into another crystal's structure, and relaxing or resizing it with learned potentials"}, "ground_state": {"method": "r²SCAN", "program": "dft", "energy_above_hull_meV_per_atom": 0, "magnetic_order": "none"}, "notes_on_the_results": {"notes": ["The field's k-mesh was a little too coarse. So HSE06's response is corrected by two thirds of the change that r²SCAN shows from that mesh to a converged one, since HSE06's electronic permittivity changed by about that share in our tests. Uncorrected, the mean electronic permittivity is 3.09."]}, "run_times": {"this_property": ["HSE06 single point (32 atoms, 12 k-points): 19 s on 16 vCPUs (AMD EPYC).", "HSE06 DFPT permittivity and Born charges with their ground state (32 atoms, 12 k-points): 12 min on 16 vCPUs (AMD EPYC).", "r²SCAN DFPT permittivity and Born charges with their ground state (32 atoms, 12 k-points): 51 s on 16 vCPUs (AMD EPYC).", "r²SCAN DFPT permittivity and Born charges with their ground state (32 atoms, 36 k-points, further k-points of its own for the field's response): 37 s on 16 vCPUs (AMD EPYC).", "Together these used 3.7 vCPU-hours."]}}